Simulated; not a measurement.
{"formula": "GaCr5S8", "space_group": "Cm", "property": "magnetic ordering temperature, exchange couplings and magnons", "method": {"name": "r²SCAN fit to collinear orders' energies, with a classical Monte Carlo", "program": "The DFT code and UppASD 6.0.2", "known_error": "On insulators in our tests, it came within a quarter of the measured ordering temperature for 8 of 17, and was mostly too high."}, "notes": ["The couplings are from the energies of collinear orders, with the relaxed crystal held. 67 runs were made, in cells of up to 42 atoms. The k-meshes have 48 to 144 points.", "In a ferrimagnet the Curie–Weiss temperature describes only the susceptibility far above the transition, and says little about the transition itself.", "The Curie–Weiss temperature is much rougher than an ordering temperature, and can have the wrong sign where couplings compete.", "A coupling's neighbours are the number of such pairs that an atom of its first site has, on average.", "With the same couplings, quantum spins S would have mean-field and Curie–Weiss temperatures (S + 1)/S times as large as these classical ones.", "For Cr, Mn, Fe and Ni, r²SCAN's couplings are about 1.2 to 2.2 times too strong (judging by Alaei et al., arXiv:2504.15764). Classical spins order too low, which partly hides that in the temperature.", "An element's sites are numbered as they come in the structure.", "The remaining notes are on the crystal's structure and ground state.", "r²SCAN can choose the wrong magnetic order, or give one to a crystal that really has none."], "caution": "The crystal's structure or ground state is in some doubt; see the notes after the results.", "values": {"curie_temperature_K": 83, "mean_field_temperature_K": 175, "curie_weiss_temperature_K": -56, "model_keeps_the_order": true, "magnon_bandwidth_meV": 50, "spin_wave_stiffness_meV_Å2": 139, "exchange_stiffness_pJ_per_m": 0.65, "mean_spins_with_what_they_induce_μB": {"Cr3": 3.0, "Cr1": 3.0, "Cr5": 3.0, "Cr2": 3.0, "Cr4": 3.0}, "chief_couplings": [{"pair": "Cr1–Cr2", "distance_Å": 2.94, "neighbours": 1, "spins": "opposed", "J_meV": -26.0}, {"pair": "Cr1–Cr2", "distance_Å": 4.54, "neighbours": 2, "spins": "opposed", "J_meV": -0.34}, {"pair": "Cr1–Cr2", "distance_Å": 5.77, "neighbours": 1, "spins": "opposed", "J_meV": 0.34}, {"pair": "Cr5–Cr4", "distance_Å": 3.0, "neighbours": 1, "spins": "opposed", "J_meV": -14.4}, {"pair": "Cr5–Cr4", "distance_Å": 4.58, "neighbours": 2, "spins": "opposed", "J_meV": 1.9}, {"pair": "Cr5–Cr4", "distance_Å": 5.76, "neighbours": 1, "spins": "opposed", "J_meV": 0.5}, {"pair": "Cr3–Cr5", "distance_Å": 3.27, "neighbours": 2, "spins": "opposed", "J_meV": -14.9}, {"pair": "Cr3–Cr5", "distance_Å": 5.89, "neighbours": 2, "spins": "opposed", "J_meV": 1.3}, {"pair": "Cr3–Cr5", "distance_Å": 7.11, "neighbours": 2, "spins": "opposed", "J_meV": -0.7}, {"pair": "Cr2–Cr4", "distance_Å": 3.32, "neighbours": 2, "spins": "opposed", "J_meV": -2.0}, {"pair": "Cr3–Cr1", "distance_Å": 3.46, "neighbours": 2, "spins": "parallel", "J_meV": 4.2}, {"pair": "Cr3–Cr1", "distance_Å": 5.99, "neighbours": 1, "spins": "parallel", "J_meV": 1.2}, {"pair": "Cr3–Cr1", "distance_Å": 5.99, "neighbours": 2, "spins": "parallel", "J_meV": 0.9}, {"pair": "Cr3–Cr1", "distance_Å": 6.91, "neighbours": 2, "spins": "parallel", "J_meV": -1.5}, {"pair": "Cr3–Cr3", "distance_Å": 3.46, "neighbours": 2, "spins": "parallel", "J_meV": -2.4}, {"pair": "Cr3–Cr3", "distance_Å": 6.92, "neighbours": 2, "spins": "parallel", "J_meV": -1.9}, {"pair": "Cr1–Cr1", "distance_Å": 3.46, "neighbours": 2, "spins": "parallel", "J_meV": 2.8}, {"pair": "Cr1–Cr1", "distance_Å": 6.92, "neighbours": 2, "spins": "parallel", "J_meV": -1.7}, {"pair": "Cr5–Cr5", "distance_Å": 3.46, "neighbours": 2, "spins": "parallel", "J_meV": 7.5}, {"pair": "Cr2–Cr2", "distance_Å": 3.46, "neighbours": 2, "spins": "parallel", "J_meV": 1.8}, {"pair": "Cr4–Cr4", "distance_Å": 3.46, "neighbours": 2, "spins": "parallel", "J_meV": 10.0}, {"pair": "Cr1–Cr5", "distance_Å": 3.67, "neighbours": 2, "spins": "opposed", "J_meV": 2.7}, {"pair": "Cr1–Cr5", "distance_Å": 5.77, "neighbours": 1, "spins": "opposed", "J_meV": 1.3}, {"pair": "Cr1–Cr5", "distance_Å": 6.12, "neighbours": 2, "spins": "opposed", "J_meV": -1.0}, {"pair": "Cr1–Cr5", "distance_Å": 6.73, "neighbours": 2, "spins": "opposed", "J_meV": -4.2}, {"pair": "Cr1–Cr4", "distance_Å": 4.41, "neighbours": 2, "spins": "parallel", "J_meV": 2.7}, {"pair": "Cr3–Cr2", "distance_Å": 4.42, "neighbours": 2, "spins": "opposed", "J_meV": 0.6}, {"pair": "Cr3–Cr2", "distance_Å": 6.61, "neighbours": 1, "spins": "opposed", "J_meV": -1.1}, {"pair": "Cr3–Cr2", "distance_Å": 6.64, "neighbours": 1, "spins": "opposed", "J_meV": 1.4}, {"pair": "Cr3–Cr2", "distance_Å": 7.46, "neighbours": 2, "spins": "opposed", "J_meV": 0.7}, {"pair": "Cr3–Cr2", "distance_Å": 7.49, "neighbours": 2, "spins": "opposed", "J_meV": -1.0}, {"pair": "Cr5–Cr2", "distance_Å": 4.47, "neighbours": 2, "spins": "parallel", "J_meV": 3.1}, {"pair": "Cr5–Cr2", "distance_Å": 6.03, "neighbours": 2, "spins": "parallel", "J_meV": -0.5}, {"pair": "Cr5–Cr2", "distance_Å": 7.17, "neighbours": 2, "spins": "parallel", "J_meV": 0.23}, {"pair": "Cr3–Cr4", "distance_Å": 6.56, "neighbours": 2, "spins": "parallel", "J_meV": 0.29}]}, "structure": {"cell": {"a": 17.942, "b": 3.461, "c": 8.553, "beta": 105.23}, "sites": [["Ga", "2a", 0, 0, 0], ["Cr", "2a", 0.1194, 0, 0.4373], ["Cr", "2a", 0.1629, 0, 0.793], ["Cr", "2a", 0.455, 0, 0.4566], ["Cr", "2a", 0.7523, 0, 0.12], ["Cr", "2a", 0.8043, 0, 0.4829], ["S", "2a", 0.0339, 0, 0.6059], ["S", "2a", 0.2219, 0, 0.3024], ["S", "2a", 0.2874, 0, 0.9673], ["S", "2a", 0.3752, 0, 0.6387], ["S", "2a", 0.5442, 0, 0.2832], ["S", "2a", 0.6254, 0, 0.947], ["S", "2a", 0.6985, 0, 0.6174], ["S", "2a", 0.8823, 0, 0.2986]], "relaxed_in": "r²SCAN", "starting_structure": "a guess, made by putting other elements into another crystal's structure, and relaxing or resizing it with learned potentials"}, "ground_state": {"method": "r²SCAN", "program": "dft", "energy_above_hull_meV_per_atom": 65, "magnetic_order": "ferrimagnetic"}, "notes_on_the_results": {"notes": ["They are fitted to E = −Σ J e·e over pairs of unit vectors, so a positive J favours parallel spins. There are 53 couplings, out to 7.5 Å, which take in those of longer bonds. Of the couplings, 18 are too small to tell from none, and taken as none. The fit misses the energies by 0.16 meV per spin, where those energies span 38 meV per spin.", "All of one atom's couplings add up to: Cr3 +28.3, Cr1 +46.2, Cr5 +63.0, Cr2 +38.6, Cr4 +40.0 meV. In such a sum each counts as positive where it favours this order. In the model, parallel spins lie 29 meV per spin above this order, with the structure held.", "In the model this order is stable against every small turn, so no spiral, canting or other order lies lower.", "The magnons are from linear spin-wave theory without anisotropy. Their stiffness is the geometric mean of three principal values that run from 70 to 200 meV Å².", "The remaining notes are on the crystal's structure and ground state.", "The crystal's relaxation moved far from the starting structure.", "The crystal's relaxation began in space group C2/m with 14 atoms in the primitive cell, and didn't keep that symmetry.", "The crystal lies 65 meV per atom above another structure of this formula, one built by analogy with a form of CuGaCr₄S₈, in space group F-43m.", "Without a U, the gap in r²SCAN of a compound with moments on an open d shell can be several times too narrow."]}, "run_times": {"this_property": ["r²SCAN single point, 52 runs (spin-polarised): from 54 s (14 atoms, 144 k-points) to 7.0 min (28 atoms, 72 k-points) on 4 vCPUs (Intel Xeon), summing to 2.9 h.", "r²SCAN single point, 15 runs (42 atoms, 48 k-points, spin-polarised): 74 s to 2.2 min each on 16 vCPUs (Intel Xeon), summing to 23 min.", "UppASD, classical Heisenberg Monte Carlo temperature scan with the model's ground state and spin waves (5 spins and 55 couplings per cell, supercells of some thousands of spins): 22 s on 16 vCPUs (AMD EPYC).", "Together these used 18 vCPU-hours."]}}